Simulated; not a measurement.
{"formula": "NaLi2RuH5", "space_group": "Immm", "property": "orbital make-up of the electronic states", "method": {"name": "r²SCAN, with Löwdin's projections of the states", "program": "our DFT code", "known_error": "In our tests on 61 crystals, our DFT code and VASP agreed within 0.05 eV on a centre and 1 point on a share nine times in ten, but another choice of orbitals often changes a share by 10 to 60% of itself, and typically moves a centre by 0.1 eV, or by 0.3 for an early metal's d and 0.7 for a metal's p."}, "notes": ["Our DFT code projects the states on free atoms' orbitals, made orthogonal by Löwdin's method, and our own script averages over energy, so counts and shares are approximate.", "A shell's centre is the mean energy of the middle 80% of its filled states, over all its element's atoms, and its marks are the means around their 10% and 90% points. Its count includes its share of the bonds, so a formally empty shell has one too.", "Energies are from the valence-band top, and states are counted down to −12 eV. A shell may have gaps between its marks, so its centre is a mean and needn't be a level. Weight in a distant band can pull a mark far out, and the centre too.", "The shares of the highest filled and the lowest empty state are means over any states that are degenerate with them. Those within 0.3 eV can differ, since a flatter band nearby can outweigh that state.", "The rest of the states lies in shells that aren't named, such as most elements' outer s, or in no orbital, as between the atoms. Most metals' empty p shells aren't projected on, so their neighbours' counts and shares take in part of that weight."], "structure": {"cell": {"a": 3.425, "b": 5.103, "c": 9.325}, "sites": [["Na", "2a", 0, 0, 0], ["Li", "4j", 0.5, 0, 0.286], ["Ru", "2c", 0.5, 0.5, 0], ["H", "2d", 0.5, 0, 0.5], ["H", "8l", 0, 0.2318, 0.3669]], "relaxed_in": "r²SCAN", "starting_structure": "a calculated one from the Alexandria database"}, "values": {"filled_shells": {"Ru 4d": {"electrons_per_atom": 7.7, "centre_eV": -1.55, "lower_mark_eV": -4.9, "upper_mark_eV": -0.3}, "H 1s": {"electrons_per_atom": 1.3, "centre_eV": -3.91, "lower_mark_eV": -6.1, "upper_mark_eV": -2.2}}, "shares_within_0.3_eV_of_the_valence_band_top_percent": {"Ru 4d": 98, "H 1s": 1, "the rest": 1}, "shares_within_0.3_eV_of_the_conduction_band_bottom_percent": {"Ru 4d": 77, "H 1s": 9, "the rest": 13}, "shares_of_the_highest_filled_state_percent": {"Ru 4d": 100}, "shares_of_the_lowest_empty_state_percent": {"Ru 4d": 81, "H 1s": 6, "the rest": 13}}, "ground_state": {"method": "r²SCAN", "program": "our DFT code", "energy_above_hull_meV_per_atom": 32, "magnetic_order": "none"}, "notes_on_the_results": {"notes": ["The remaining notes are on the crystal's structure and ground state.", "At its size, the gap in r²SCAN is typically 20 to 40% too narrow, by our tests, and can be under half the real one."]}, "run_times": {"this_property": ["Our DFT code, r²SCAN single point with density of states (9 atoms, 9×9×9 k-mesh, 17×17×17 k-mesh for the density of states): 13 s on 16 vCPUs (Intel Xeon)."]}}